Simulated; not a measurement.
{"formula": "CrFe2B4", "space_group": "Immm", "property": "orbital make-up of the electronic states", "method": {"name": "r²SCAN, with Löwdin's projections of the states", "program": "our DFT code", "known_error": "In our tests on 61 crystals, our DFT code and VASP agreed within 0.05 eV on a centre and 1 point on a share nine times in ten, but another choice of orbitals often changes a share by 10 to 60% of itself, and typically moves a centre by 0.1 eV, or by 0.3 for an early metal's d and 0.7 for a metal's p."}, "notes": ["Our DFT code projects the states on free atoms' orbitals, made orthogonal by Löwdin's method, and our own script averages over energy, so counts and shares are approximate.", "A shell's centre is the mean energy of the middle 80% of its filled states, over all its element's atoms, and its marks are the means around their 10% and 90% points. Its count includes its share of the bonds, so a formally empty shell has one too.", "Energies are from the Fermi level, and states are counted down to −12 eV, or −17 for Cr 3d and B 2p. A shell may have gaps between its marks, so its centre is a mean and needn't be a level. Weight in a distant band can pull a mark far out, and the centre too.", "Densities of states are of both spins, and are converged to about 5%, except beside narrow peaks and in dips. Those at the Fermi level are averaged over about 0.1 eV, so beside a steep edge they take in its tail.", "The rest of the states lies in shells that aren't named, such as most elements' outer s, or in no orbital, as between the atoms. Most metals' empty p shells aren't projected on, so their neighbours' counts and shares take in part of that weight.", "The remaining notes are on the crystal's structure and ground state.", "r²SCAN puts the magnetic metals Cr, Fe and Co too low in energy beside many of their compounds, so one that has been made can seem unstable, most of all where that element is among its competing phases.", "r²SCAN can give a metal moments that are too large, or that the real one lacks, and can choose the wrong order."], "values": {"filled_shells": {"Cr 3d": {"electrons_per_atom": 5.1, "centre_eV": -2.81, "lower_mark_eV": -7.5, "upper_mark_eV": -0.4}, "Fe 3d": {"electrons_per_atom": 6.8, "centre_eV": -2.93, "lower_mark_eV": -5.7, "upper_mark_eV": -0.7}, "B 2p": {"electrons_per_atom": 2.6, "centre_eV": -5.83, "lower_mark_eV": -10.5, "upper_mark_eV": -2.5}}, "states_at_the_fermi_level_per_eV_per_atom": 0.29, "mean_states_per_eV_per_atom_in_ranges_from_the_fermi_level": {"−1.5 to 0 eV": 0.57, "−0.3 to 0 eV": 0.31, "0 to 0.3 eV": 0.28, "0 to 1.5 eV": 0.47}, "shares_at_the_fermi_level_percent": {"Fe 3d": 54, "Cr 3d": 32, "B 2p": 11, "the rest": 3}, "states_at_the_fermi_level_per_eV_per_atom_of_its_element": {"Cr 3d": 0.65, "Fe 3d": 0.55, "B 2p": 0.057}}, "structure": {"cell": {"a": 2.989, "b": 2.954, "c": 12.474}, "sites": [["Cr", "2a", 0, 0, 0], ["Fe", "4j", 0.5, 0, 0.3157], ["B", "4i", 0, 0, 0.4317], ["B", "4j", 0.5, 0, 0.1463]], "relaxed_in": "r²SCAN", "starting_structure": "a calculated one, made by putting other elements into a structure from the Materials Project or the Crystallography Open Database and relaxing it with the learned potential PET-OMat"}, "ground_state": {"method": "r²SCAN", "program": "our DFT code", "energy_above_hull_meV_per_atom": 10, "magnetic_order": "antiferromagnetic"}, "notes_on_the_results": {"notes": ["Within 1.5 eV of the Fermi level the density of states, per eV and atom and averaged over about 0.1 eV, is highest (0.74) at +1.35 eV. Within 1.5 eV of the Fermi level it is lowest (0.28) at +0.15 eV."]}, "run_times": {"this_property": ["Our DFT code, r²SCAN single point with density of states (14 atoms, 432 k-points, 2,904-point k-mesh for the density of states, spin-polarised): 84 s on 16 vCPUs (AMD EPYC)."]}}